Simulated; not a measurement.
{"fragment": "Cl", "formula": "Cl", "covered_by": "O*, 9 in the cell, or 7.2 a nm²", "face": "tetragonal WSi₂(112)", "about": "Part of a network of reactions for the thermal atomic layer deposition of WSi2 on itself. The slab was cut from the crystal at rev-vdW-DF2's lattice (a = 3.226, c = 7.858 Å), and is 8.4 Å thick, with its lowest 57% of atoms held and Si outermost. In rev-vdW-DF2 it had the lowest surface energy of 19 endings of 9 low-index faces that aren't polar, each in its smallest cell, at chemical potentials midway between those of the film's equilibria with its two neighbouring solids. In rev-vdW-DF2's tests of this slab with Cl, CO and an adatom, a finer k-mesh than the energies' moved an energy of adsorption by up to 0.005 eV (0.3%), a wider cell (where the site was the same) by 0.04 eV (2.4%), and more held layers by 0.09 eV (5.5%), where the percentages are of those energies' mean size. Its outer atoms shift off their symmetric places, in patterns that lie within 0.02 eV a cell of one another. The film is taken to be this form of the crystal, though it may grow in another, or be amorphous.", "method": "Plane-wave PAW DFT in our DFT code. rev-vdW-DF2 made the structures and vibrations, from starts that learned potentials proposed, and r²SCAN+rVV10, optB88-vdW and RPBE are single points on those structures. optB88-vdW is close kin to rev-vdW-DF2, so their agreement shows little. RPBE has no dispersion, so it binds large fragments too weakly, to the slab and to each other. A star marks what is adsorbed. Energies are electronic, with no zero-point energy unless they say so. PET-MAD ran with D3 dispersion. The slab is W24Si60, with its lowest 48 atoms held, in a cell of 1.24 nm² by 25 Å, with a dipole correction. Its k-mesh is 2×2 shifted for structures and 3×3 for energies, which are extrapolated from a Gaussian smearing of 0.2 eV. Each energy had a search for lower electronic states. rev-vdW-DF2's also tested for a magnet, and the other methods have spin only where it found one. In a bond or a structure the slab's atoms are marked (s) and the layer's (l), and z is from the slab's highest atom under the layer alone. Atoms count as bonded within 1.22 times the sum of their covalent radii plus 0.1 Å, and hollows of different stacking aren't told apart. Wavenumbers are with the slab held still, so by the reduced mass the stretch of a bond to one of its atoms is too low, by up to about half where that atom is much the lighter. The layer is held still too, so the stretch of a heavy atom's bond to one of its light atoms can be several times too low. The layer's copies are spectators, and whatever the equation names is added to them. Every structure has that same count, which stay whole on the slab but are arranged anew, and its energy is taken against the layer alone, as its own search arranged it, which needn't be the lowest way. What is added can squeeze the spectators into the rest of a small cell, which can cost more than on a wide face at this coverage. Only a metal atom that is added, bare or in a complex, may bond to spectators, and not if one of its ligands is their like. Any other bond to one counts as another species, and so as another step. Whether such a layer would form, or last at a process's temperature, isn't tested here.", "the_layer_alone_in_rev-vdW-DF2": {"copies_by_their_bonds": {"O to 2 Si": 5, "O to 2 Si and 1 W": 4}, "it_rebuilds_the_face": "It moves atoms of the slab by up to about 1.3 Å."}, "known_errors": ["Against 9 binding energies of H, O and small molecules on Ru, Rh and Ir, derived from measurements, the mean absolute error was 0.33 eV (29% of the mean size) in rev-vdW-DF2, 0.49 (43%) in r²SCAN+rVV10, 0.33 (29%) in optB88-vdW and 0.29 (25%) in RPBE. In rev-vdW-DF2, all of them were too strong. RPBE's error is mostly that of NH₃ and two alkanes, which it binds too weakly or not at all. In rev-vdW-DF2, 7 differences between them of over 0.2 eV (0.61 on average) were 25% off, and 100% had the right sign. So rev-vdW-DF2 missed our pass mark (0.2 eV and 25%, with differences under 50% off and 85% right in sign). Trends between faces are barely tested. No measured case had a halogen, a precursor or a large ligand, or was on Mo or a compound.", "That check is of clean faces. Among spectators only two values were checked, water's binding among O on Ru and CO's barrier to burning among O on Rh (with 0.44 of a layer, against the measured 0.5), and the mean absolute error was 0.18 eV (20% of the mean size) in rev-vdW-DF2, 0.33 (37%) in r²SCAN+rVV10, 0.18 (21%) in optB88-vdW and 0.27 (30%) in RPBE. These are too few for a pass.", "A lower arrangement may exist. A fragment that is no step's reactant has seldom had such a start.", "Of 161 random states and tops on covered faces, a search twice as long from another seed found one lower by over 0.1 eV for 29 (18%), by 1.12 eV at most, and only a higher one for 25. It found one for 1 of the 2 that had none.", "In 14 random cases with no spin in the narrower cells, VASP's r²SCAN+rVV10 gave the saddles' heights over their two ends within 0.008 eV of this program's on average (1.0% of their mean size), and 0.04 eV at worst."], "search": "The learned potential PET-MAD relaxed 124 starts, and then 64 changes to the lowest. Some were set aside, as one of the slab's atoms left its site (11 starts). Another learned potential relaxed the lowest again. DFT relaxed 3 of the proposed structures.", "reaction": "Cl(g) → Cl*", "its_energy_eV": {"covered": {"r²SCAN+rVV10": -4.41, "optB88-vdW": -4.21, "RPBE": -3.79, "signs": "agree"}, "clean": {"rev-vdW-DF2": -3.82, "r²SCAN+rVV10": -3.93, "optB88-vdW": -3.8, "RPBE": -3.49}}, "rise_from_the_clean_face_eV": {"r²SCAN+rVV10": -0.48, "optB88-vdW": -0.41, "RPBE": -0.3, "signs": "agree"}, "in_rev-vdW-DF2": {"bonded": "Cl to 1 Si", "bonded_on_the_clean_face": "Cl to 1 Si", "bonds_to_the_slab_Å": {"Cl1–Si(s)": [2.08]}, "bader_charge_e": -0.74, "work_function_eV": {"the_layer_alone": 5.16, "with_it": 5.41}, "to_the_nearest_spectators_Å": ["Cl1–O(l) 2.94", "Cl1–O(l) 3.05", "Cl1–O(l) 3.46"], "structure_Å": "Cl1 0.00 0.00 1.82; Si(s) 1.11 0.67 0.19; O(l) 0.27 2.16 -0.15; O(l) 2.56 1.30 0.78; O(l) -1.17 -2.59 -0.15"}, "notes_on_the_results": {"doubts": ["Cl*, with the layer, moves an atom of the slab by about 1.55 Å, so it doesn't simply lie on the face as that was cut."]}, "run_times": ["a search for a fragment's layers with the learned potential PET-MAD (113 atoms): 4,256 s on 16 vCPUs (AMD EPYC).", "anneals by molecular dynamics, and relaxations with a learned potential, and not DFT (93 atoms): 130 s on one shared H100.", "relaxations with a learned potential, and not DFT, 2 runs (93 to 94 atoms): 1 to 2 s each on one shared H100.", "rev-vdW-DF2 relaxation of a slab in our DFT code, 8 runs (93 to 94 atoms): 58 to 225 s each on 16 vCPUs (AMD EPYC, Intel Xeon).", "rev-vdW-DF2 single point on a slab in our DFT code, with a search for lower electronic states, 5 runs (93 to 94 atoms): 18 to 367 s each on 16 vCPUs (AMD EPYC, Intel Xeon).", "a search for a fragment's poses with the learned potential PET-MAD (85 atoms): 104 s on 16 vCPUs (AMD EPYC).", "a search for a fragment's poses among spectators with the learned potential PET-MAD (94 atoms): 645 s on 16 vCPUs (Intel Xeon).", "r²SCAN+rVV10 single point on a slab in our DFT code, with a search for lower electronic states, 3 runs (93 to 94 atoms): 121 to 196 s each on 16 vCPUs (AMD EPYC).", "optB88-vdW single point on a slab in our DFT code, with a search for lower electronic states, 3 runs (93 to 94 atoms): 55 to 101 s each on 16 vCPUs (AMD EPYC, Intel Xeon).", "RPBE single point on a slab in our DFT code, with a search for lower electronic states, 3 runs (93 to 94 atoms): 31 to 54 s each on 16 vCPUs (AMD EPYC, Intel Xeon).", "rev-vdW-DF2 force constants of an adsorbate by finite differences in our DFT code (94 atoms): 100 s on 16 vCPUs (AMD EPYC)."]}